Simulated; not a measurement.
{"formula": "K6OBr3", "space_group": "R-3c", "property": "electric field gradients and quadrupole couplings", "method": {"name": "r²SCAN+rVV10", "program": "dft", "known_error": "In our tests on 74 crystals, none a known magnet or with a U, 83 quadrupole couplings lay typically 10% from the measured ones, but small ones can be far off, and in four salts with nearly degenerate d orbitals Fe's Mössbauer splittings were mostly 1.6 to 3 times too large."}, "notes": ["The gradients are for atoms at rest. Vzz is the tensor's principal value of largest size. A coupling is the size of eQVzz/h, for the isotope's tabulated quadrupole moment Q (Stone, IAEA, INDC(NDS)-0833, 2021).", "The gradients are those of the magnetic state, whose order, uneven filling of the orbitals or slight distortion can give a site a gradient or an asymmetry that the structure's symmetry forbids. Where it makes a site's atoms differ, the largest is given. An NQR line leaves out the hyperfine field of that order, which would split it.", "The remaining notes are on the crystal's structure and ground state.", "r²SCAN+rVV10 can choose the wrong magnetic order, or give one to a crystal that really has none."], "caution": "The crystal's structure or ground state is in some doubt; see the notes after the results.", "values": {"sites": {"K": {"Vzz_1e21_V_per_m2": -3.61, "asymmetry": 0.09, "isotope": "39K", "quadrupole_coupling_size_MHz": 5.27, "highest_NQR_line_MHz": 2.64}, "O": {"Vzz_1e21_V_per_m2": 0.184, "asymmetry": 0.0, "isotope": "17O", "quadrupole_coupling_size_MHz": 0.114, "highest_NQR_line_MHz": 0.034}, "Br": {"Vzz_1e21_V_per_m2": -0.85, "asymmetry": 0.53, "Vzz_axis": "at 42° to its shortest bond (to K)", "isotope": "79Br", "quadrupole_coupling_size_MHz": 6.36, "highest_NQR_line_MHz": 3.33}}}, "structure": {"cell": {"a": 12.509, "c": 14.938}, "sites": [["K", "36f", 0.0241, 0.1768, 0.3987], ["O", "6b", 0, 0, 0], ["Br", "18e", 0.3724, 0, 0.25]], "relaxed_in": "r²SCAN+rVV10", "starting_structure": "a calculated one from the Alexandria database"}, "ground_state": {"method": "r²SCAN+rVV10", "program": "dft", "energy_above_hull_meV_per_atom": 18, "magnetic_order": "antiferromagnetic"}, "notes_on_the_results": {"notes": ["By Löwdin's projections, Br's p orbital along the axis of Vzz holds 1.92 electrons, and the two across it 1.92 each on average. These counts move charge from anions to cations, so they compare only between sites with like neighbours, and to about 0.03 electron. In our tests an imbalance of under 0.2 electron followed the gradient poorly.", "The remaining notes are on the crystal's structure and ground state.", "Each spin is spread over several atoms or lies between them. The spin density's absolute value adds up to 0.90 μB per formula unit, and the moments within atomic spheres, without their signs, to 0.06. The state that counts as parallel spins has a net moment of 0.99 μB per formula unit.", "In rougher runs, whose k-points may differ, another magnetic order lies only 0.9 meV per K above the one that is given, and has a gap in r²SCAN+rVV10 that is about 0.3 eV narrower."]}, "run_times": {"this_property": ["r²SCAN+rVV10 single point with electric field gradients (20 atoms, 128 k-points, spin-polarised): 9.8 min on 4 vCPUs (Intel Xeon).", "r²SCAN+rVV10 single point (20 atoms, 128 k-points, spin-polarised): 10 min on 4 vCPUs (Intel Xeon).", "Together these used 81 vCPU-minutes."]}}